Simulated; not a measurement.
{"formula": "In7AlAs8", "space_group": "F-43m", "property": "dielectric response", "method": {"name": "r²SCAN perturbation theory for the field, and r²SCAN+rVV10 finite displacements for the vibrations, at 0 K", "program": "dft", "known_error": "In our tests against measurements, in r²SCAN, electronic permittivities of main-group and closed-shell compounds were typically 4% too high (65 crystals), and static ones under 20 were 4% off (85, mostly measured at room temperature)."}, "notes": ["In our tests on crystals that have gaps under 1.5 eV and no Pb or Bi, the electronic permittivity was up to 40% off.", "The indices and the reflectance, at normal incidence, hold well below the gap and above the vibrations, and the polarisability is by Clausius and Mossotti's relation.", "Tensors have x along a and y in the plane of a and b, and a Born tensor is that of the atom at its site's listed position, with a row for each direction of the field. An element's sites are numbered in the structure's order.", "The listed frequencies are harmonic, at Γ and transverse, with each degenerate set given once. Stability away from Γ wasn't calculated.", "The static permittivity is for a cell that keeps its shape, so it leaves out any part from a piezoelectric strain."], "caution": "Some of these results are doubtful; see the notes after them.", "values": {"static_permittivity": 14.7, "electronic_permittivity": 12.0, "ionic_permittivity": 2.74, "refractive_index": 3.46, "principal_refractive_indices": [3.46, 3.46, 3.46], "birefringence": 0.0, "reflectance_below_the_gap": 0.304, "electronic_polarisability_Å3_per_formula_unit": 82.1, "static_permittivity_tensor": [[14.7, 0, 0], [0, 14.7, 0], [0, 0, 14.7]], "electronic_permittivity_tensor": [[12.0, 0, 0], [0, 12.0, 0], [0, 0, 12.0]], "born_charges_e": [{"site": "In1", "mean": 2.52}, {"site": "In2", "mean": 2.58, "tensor": [[2.47, 0, 0], [0, 2.63, 0], [0, 0, 2.63]]}, {"site": "Al", "mean": 2.14}, {"site": "As1", "mean": -2.47, "tensor": [[-2.47, -0.12, -0.12], [-0.12, -2.47, -0.12], [-0.12, -0.12, -2.47]]}, {"site": "As2", "mean": -2.56, "tensor": [[-2.56, 0.02, 0.02], [0.02, -2.56, 0.02], [0.02, 0.02, -2.56]]}], "infrared_active_frequencies_cm-1": [43, 67, 163, 185, 206, 219, 222, 322], "permittivity_that_each_adds": [0.01, 0.08, 0.02, 0.19, 0.7, 1.05, 0.34, 0.35], "other_optical_frequencies_cm-1": [42, 44, 52, 153, 199, 201, 212, 212, 217, 223], "highest_polar_longitudinal_frequency_cm-1": 327}, "structure": {"cell": {"a": 12.055}, "sites": [["In", "4a", 0, 0, 0], ["In", "24g", 0.0007, 0.25, 0.25], ["Al", "4b", 0.5, 0.5, 0.5], ["As", "16e", 0.3804, 0.3804, 0.3804], ["As", "16e", 0.875, 0.875, 0.875]], "relaxed_in": "r²SCAN+rVV10", "starting_structure": "an ordered model of a disordered alloy, made by putting other elements into a structure from the Materials Project or the Crystallography Open Database and relaxing it with the learned potential PET-OMat"}, "ground_state": {"method": "r²SCAN+rVV10", "program": "dft", "energy_above_hull_meV_per_atom": 8, "magnetic_order": "none"}, "notes_on_the_results": {"notes": ["The least direct gap is only 0.41 eV in r²SCAN, whose gaps are usually too narrow, so the electronic permittivity and the figures that follow from it may be too large. In our tests r²SCAN's ε∞ was 7% above measurement in GaAs, but 29% in Cu₂O, whose band edge has d states.", "Of the 2.74 that the ions add to the mean permittivity, 1.05 comes from the vibration at 219 cm⁻¹ (kinetic energy 71% As and 29% In), 0.70 from that at 206 cm⁻¹ (75% As and 25% In) and 0.35 from that at 322 cm⁻¹ (82% Al and 17% As). The lowest vibration that adds 0.1 or more is at 185 cm⁻¹ (65% In and 32% As), and adds 0.19. The polar vibrations' mean frequency, weighted by what each adds and taken over inverse squares, is 220 cm⁻¹. That leaves out those under 163 cm⁻¹, which together add only 0.09.", "The lowest optical vibration's kinetic energy is 64% In and 36% As, and the highest one's 82% Al and 17% As.", "The remaining notes are on the crystal's structure and ground state.", "In r²SCAN+rVV10, a gap as narrow as this crystal's is often half the real one, or less."]}, "run_times": {"this_property": ["r²SCAN+rVV10 finite-difference Γ-point phonons with their ground state (16 atoms, 5×5×5 k-mesh): 2.4 min on 16 vCPUs (AMD EPYC).", "r²SCAN DFPT permittivity and Born charges with their ground state (16 atoms, 5×5×5 k-mesh, 5×5×5 k-mesh for the density and further k-points of its own for the field's response): 87 s on 16 vCPUs (AMD EPYC).", "Together these used 61 vCPU-minutes."]}}